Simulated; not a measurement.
{"formula": "BaY2Se4", "space_group": "Pnma", "property": "phonon spectrum", "method": {"name": "harmonic phonons by finite displacements in r²SCAN+rVV10", "program": "The DFT code for the forces and phonopy 4.13 for the interpolation, with our own scripts for the force constants and sums", "known_error": "In our tests of r²SCAN on insulators without moments, the highest optical frequency at Γ, without any longitudinal shift, was typically 1.3% from the measured one (91 crystals) and the entropy at 298 K 1.2% (62), with nine in ten within about 6 and 4%, but one soft polar mode was 30% too low."}, "notes": ["The force constants are from frozen waves at 8 distinct wavevectors, on a superlattice that is at least 8 Å across. One 10.5 Å across wasn't run, since it might have passed our limits on one calculation's memory, time or number of runs.", "The LO–TO splitting is from Born charges and ε∞ found by perturbation theory with r²SCAN.", "The optical frequencies at Γ are without the shift of the longitudinal modes.", "On a superlattice under 10 Å across the displacements may be off by 5% or more, since it has few of the long waves on which they rest.", "The sums over the modes are given whether or not the crystal survives to each temperature, and leave out anharmonicity and thermal expansion.", "An instability between the calculated wavevectors could be missed, as could a weak one to a uniform strain.", "The Debye temperature is that of a Debye spectrum with the same mean frequency, and can lie far from the usual one, which rests on the sound waves.", "The dispersion's lines are in the reciprocal axes of the conventional cell, and run from Γ up to the wave that doubles the primitive cell. A point with * is interpolated, which is least sure for the lowest branches, and can make a real mode imaginary. At ζ = 0 the longitudinal modes have their shift for that direction. On a superlattice under 10 Å across, a low mode with * can be off by half or more, as one was in our test of HfVGe.", "Wavevectors q are in the reciprocal axes of the conventional cell.", "The remaining notes are on the crystal's structure and ground state.", "The gap in r²SCAN+rVV10 is typically 20 to 30% too narrow, by our tests."], "structure": {"cell": {"a": 12.729, "b": 4.182, "c": 15.1}, "sites": [["Ba", "4c", 0.2408, 0.25, 0.1645], ["Y", "4c", 0.0648, 0.25, 0.3915], ["Y", "4c", 0.0795, 0.25, 0.9003], ["Se", "4c", 0.0855, 0.25, 0.5773], ["Se", "4c", 0.2935, 0.25, 0.8363], ["Se", "4c", 0.3733, 0.25, 0.5253], ["Se", "4c", 0.4762, 0.25, 0.2832]], "relaxed_in": "r²SCAN+rVV10", "starting_structure": "a calculated one from the Materials Project"}, "values": {"has_imaginary_modes": false, "highest_frequency_cm-1": 247, "optical_frequencies_at_gamma_cm-1": [40, 44, 46, 49, 52, 53, 54, 62, 62, 63, 64, 69, 70, 70, 73, 73, 76, 77, 78, 83, 84, 89, 90, 92, 97, 100, 101, 102, 103, 103, 109, 116, 117, 118, 119, 122, 128, 129, 129, 130, 132, 133, 134, 134, 135, 138, 138, 138, 138, 150, 150, 151, 152, 152, 153, 158, 159, 159, 159, 160, 160, 161, 166, 168, 170, 172, 178, 179, 179, 183, 189, 196, 196, 206, 208, 210, 210, 220, 226, 230, 230], "highest_longitudinal_frequency_at_gamma_cm-1": 247, "frequencies_at_zone_boundary_cm-1": {"q = (0, 0, 1/2)": [23, 23, 28, 28, 47, 47, 53, 53, 55, 55, 57, 57, 64, 64, 64, 64, 67, 67, 77, 77, 81, 81, 84, 84, 86, 86, 92, 92, 97, 97, 105, 105, 111, 111, 115, 115, 123, 123, 129, 129, 130, 130, 132, 132, 134, 134, 135, 135, 138, 138, 139, 139, 150, 150, 151, 151, 152, 152, 156, 156, 159, 159, 160, 160, 163, 163, 169, 169, 175, 175, 183, 183, 189, 189, 201, 201, 215, 215, 217, 217, 218, 218, 241, 241], "q = (1/2, 0, 0)": [27, 27, 30, 30, 47, 47, 50, 50, 54, 54, 56, 56, 59, 59, 71, 71, 71, 71, 79, 79, 80, 80, 81, 81, 91, 91, 95, 95, 98, 98, 101, 101, 105, 105, 116, 116, 118, 118, 122, 122, 130, 130, 132, 132, 133, 133, 134, 134, 139, 139, 142, 142, 150, 150, 152, 152, 153, 153, 159, 159, 159, 159, 160, 160, 169, 169, 172, 172, 175, 175, 183, 183, 191, 191, 194, 194, 207, 207, 218, 218, 227, 227, 233, 233], "q = (1/2, 0, 1/2)": [36, 36, 38, 38, 38, 38, 42, 42, 62, 62, 65, 65, 65, 65, 66, 66, 71, 71, 72, 72, 78, 78, 81, 81, 82, 82, 89, 89, 96, 96, 100, 100, 112, 112, 114, 114, 121, 121, 126, 126, 130, 130, 133, 133, 134, 134, 135, 135, 138, 138, 142, 142, 151, 151, 152, 152, 152, 152, 156, 156, 159, 159, 160, 160, 170, 170, 171, 171, 180, 180, 183, 183, 189, 189, 190, 190, 212, 212, 214, 214, 230, 230, 234, 234], "q = (0, 1/2, 0)": [69, 69, 71, 71, 72, 72, 73, 73, 78, 78, 79, 79, 79, 79, 84, 84, 85, 85, 86, 86, 91, 91, 97, 97, 97, 97, 100, 100, 102, 102, 106, 106, 110, 110, 113, 113, 123, 123, 130, 130, 137, 137, 138, 138, 141, 141, 141, 141, 148, 148, 151, 151, 157, 157, 160, 160, 161, 161, 163, 163, 164, 164, 165, 165, 168, 168, 169, 169, 178, 178, 179, 179, 179, 179, 181, 181, 196, 196, 197, 197, 205, 205, 205, 205], "q = (1/2, 1/2, 0)": [69, 69, 69, 69, 73, 73, 73, 73, 78, 78, 78, 78, 83, 83, 83, 83, 87, 87, 87, 87, 93, 93, 93, 93, 99, 99, 99, 99, 102, 102, 102, 102, 114, 114, 114, 114, 129, 129, 129, 129, 136, 136, 136, 136, 142, 142, 142, 142, 147, 147, 147, 147, 158, 158, 158, 158, 162, 162, 162, 162, 164, 164, 164, 164, 168, 168, 168, 168, 178, 178, 178, 178, 181, 181, 181, 181, 197, 197, 197, 197, 206, 206, 206, 206], "q = (0, 1/2, 1/2)": [69, 69, 70, 70, 75, 75, 76, 76, 77, 77, 78, 78, 79, 79, 80, 80, 86, 86, 88, 88, 92, 92, 92, 92, 96, 96, 97, 97, 106, 106, 106, 106, 110, 110, 112, 112, 126, 126, 127, 127, 138, 138, 139, 139, 141, 141, 143, 143, 148, 148, 149, 149, 158, 158, 159, 159, 162, 162, 163, 163, 164, 164, 165, 165, 167, 167, 169, 169, 178, 178, 178, 178, 179, 179, 181, 181, 195, 195, 198, 198, 205, 205, 206, 206], "q = (1/2, 1/2, 1/2)": [70, 70, 70, 70, 75, 75, 75, 75, 76, 76, 76, 76, 83, 83, 83, 83, 86, 86, 86, 86, 90, 90, 90, 90, 100, 100, 100, 100, 104, 104, 104, 104, 113, 113, 113, 113, 129, 129, 129, 129, 136, 136, 136, 136, 142, 142, 142, 142, 148, 148, 148, 148, 158, 158, 158, 158, 161, 161, 161, 161, 164, 164, 164, 164, 168, 168, 168, 168, 177, 177, 177, 177, 181, 181, 181, 181, 197, 197, 197, 197, 206, 206, 206, 206]}, "dispersion_cm-1": {"(ζ, 0, 0)": {"ζ = 0": [0, 0, 0, 40, 45, 46, 49, 53, 53, 54, 61, 62, 63, 64, 69, 70, 70, 73, 73, 76, 77, 78, 83, 85, 89, 91, 92, 97, 100, 101, 103, 103, 109, 113, 116, 117, 118, 120, 122, 128, 129, 129, 130, 132, 133, 134, 134, 135, 138, 138, 138, 138, 150, 151, 152, 152, 153, 153, 158, 159, 159, 159, 160, 160, 161, 166, 169, 170, 172, 178, 179, 183, 189, 194, 196, 206, 208, 210, 210, 221, 226, 227, 230, 235], "ζ = 1/4*": [14, 16, 27, 38, 43, 46, 48, 50, 52, 54, 59, 61, 64, 67, 67, 68, 71, 75, 76, 77, 77, 78, 82, 84, 87, 91, 92, 96, 98, 100, 103, 107, 108, 112, 113, 113, 118, 118, 122, 126, 129, 130, 131, 133, 133, 134, 134, 135, 138, 138, 139, 142, 150, 151, 151, 152, 152, 155, 158, 159, 159, 160, 160, 160, 166, 167, 170, 171, 174, 178, 179, 183, 190, 193, 194, 201, 208, 208, 213, 221, 226, 227, 231, 234], "ζ = 1/2": [27, 27, 30, 30, 47, 47, 50, 50, 54, 54, 56, 56, 59, 59, 71, 71, 71, 71, 79, 79, 80, 80, 81, 81, 91, 91, 95, 95, 98, 98, 101, 101, 105, 105, 116, 116, 118, 118, 122, 122, 130, 130, 132, 132, 133, 133, 134, 134, 139, 139, 142, 142, 150, 150, 152, 152, 153, 153, 159, 159, 159, 159, 160, 160, 169, 169, 172, 172, 175, 175, 183, 183, 191, 191, 194, 194, 207, 207, 218, 218, 227, 227, 233, 233]}, "(0, ζ, 0)": {"ζ = 0": [0, 0, 0, 40, 44, 46, 49, 52, 53, 54, 62, 62, 63, 64, 69, 70, 70, 73, 73, 76, 77, 78, 83, 85, 89, 90, 92, 97, 100, 101, 103, 103, 103, 109, 116, 117, 118, 119, 122, 128, 129, 129, 130, 132, 133, 134, 134, 135, 138, 138, 138, 138, 150, 150, 152, 152, 153, 157, 158, 159, 159, 160, 160, 161, 166, 168, 170, 172, 178, 179, 179, 183, 189, 196, 196, 206, 208, 210, 210, 221, 226, 230, 230, 235], "ζ = 1/4*": [47, 50, 56, 58, 61, 62, 65, 65, 69, 69, 71, 75, 77, 78, 80, 84, 85, 85, 86, 86, 89, 91, 94, 94, 95, 99, 99, 105, 105, 107, 109, 109, 110, 113, 113, 114, 116, 120, 124, 127, 128, 129, 130, 130, 134, 136, 137, 137, 141, 141, 142, 147, 147, 150, 154, 155, 155, 159, 162, 167, 167, 167, 169, 170, 171, 171, 172, 174, 176, 179, 179, 181, 188, 189, 191, 193, 193, 198, 200, 200, 202, 208, 209, 224], "ζ = 1/2": [69, 69, 71, 71, 72, 72, 73, 73, 78, 78, 79, 79, 79, 79, 84, 84, 85, 85, 86, 86, 91, 91, 97, 97, 97, 97, 100, 100, 102, 102, 106, 106, 110, 110, 113, 113, 123, 123, 130, 130, 137, 137, 138, 138, 141, 141, 141, 141, 148, 148, 151, 151, 157, 157, 160, 160, 161, 161, 163, 163, 164, 164, 165, 165, 168, 168, 169, 169, 178, 178, 179, 179, 179, 179, 181, 181, 196, 196, 197, 197, 205, 205, 205, 205]}, "(0, 0, ζ)": {"ζ = 0": [0, 0, 0, 40, 44, 46, 49, 52, 53, 54, 61, 62, 63, 64, 69, 70, 70, 73, 73, 76, 77, 78, 83, 85, 90, 90, 93, 97, 100, 101, 103, 103, 107, 109, 116, 117, 119, 119, 122, 128, 129, 130, 132, 133, 134, 134, 135, 135, 138, 138, 138, 138, 150, 150, 151, 152, 152, 153, 158, 159, 159, 160, 160, 160, 161, 166, 168, 172, 172, 178, 179, 182, 189, 196, 196, 206, 208, 210, 210, 220, 221, 230, 230, 247], "ζ = 1/4*": [12, 14, 24, 34, 40, 48, 52, 52, 53, 59, 60, 61, 63, 64, 66, 67, 68, 69, 75, 76, 78, 80, 83, 84, 86, 90, 92, 96, 98, 99, 101, 106, 110, 112, 113, 115, 120, 122, 126, 128, 130, 130, 132, 133, 134, 134, 135, 135, 138, 138, 138, 139, 149, 150, 151, 152, 152, 154, 156, 158, 159, 159, 160, 160, 161, 165, 168, 170, 174, 177, 179, 184, 188, 194, 196, 206, 209, 211, 213, 219, 220, 224, 236, 245], "ζ = 1/2": [23, 23, 28, 28, 47, 47, 53, 53, 55, 55, 57, 57, 64, 64, 64, 64, 67, 67, 77, 77, 81, 81, 84, 84, 86, 86, 92, 92, 97, 97, 105, 105, 111, 111, 115, 115, 123, 123, 129, 129, 130, 130, 132, 132, 134, 134, 135, 135, 138, 138, 139, 139, 150, 150, 151, 151, 152, 152, 156, 156, 159, 159, 160, 160, 163, 163, 169, 169, 175, 175, 183, 183, 189, 189, 201, 201, 215, 215, 217, 217, 218, 218, 241, 241]}}, "density_of_states": {"bin_width_cm-1": 20, "percent_of_modes": [0, 1, 4, 14, 15, 11, 13, 12, 16, 8, 5, 2, 0]}, "mean_frequency_cm-1": 129, "mean_frequency_by_element_cm-1": {"Ba": 88, "Y": 142, "Se": 133}, "debye_temperature_of_the_mean_frequency_K": 248, "widest_gap_cm-1": 0, "zero_point_energy_meV_per_atom": 24.0, "vibrational_free_energy_meV_per_atom": {"50 K": 23, "100 K": 18, "200 K": -6, "298 K": -41, "600 K": -193, "1000 K": -455}, "vibrational_entropy_J_per_K_mol_atoms": {"50 K": 5.0, "100 K": 15.0, "200 K": 29.7, "298 K": 39.1, "600 K": 56.3, "1000 K": 68.9}, "isochoric_heat_capacity_J_per_K_mol_atoms": {"50 K": 9.9, "100 K": 18.6, "200 K": 23.0, "298 K": 24.1, "600 K": 24.7, "1000 K": 24.9}, "isochoric_specific_heat_at_298_K_J_per_g_K": 0.267, "mean_on_site_force_constant_N_per_m": {"Ba": 69, "Y": 119, "Se": 91}, "rms_displacement_along_one_axis_at_298_K_Å": {"Ba": 0.098, "Y": 0.091, "Se": 0.094}, "rms_displacement_along_one_axis_at_0_K_Å": {"Ba": 0.039, "Y": 0.041, "Se": 0.043}, "rms_displacement_by_axis_at_298_K_Å": {"Ba": {"a": 0.101, "b": 0.091, "c": 0.102}, "Y": {"a": 0.096, "b": 0.086, "c": 0.09}, "Se": {"a": 0.096, "b": 0.089, "c": 0.096}}}, "ground_state": {"method": "r²SCAN+rVV10", "program": "dft", "energy_above_hull_meV_per_atom": 0, "magnetic_order": "none"}, "notes_on_the_results": {"notes": ["The zone's boundary is listed only where a wave doubles the cell. The softest mode there has 49% of its kinetic energy on Se, 29% on Y and 22% on Ba, and moves the atoms mostly along a.", "The spectrum has no gap wider than 6 cm⁻¹."]}, "run_times": {"this_property": ["r²SCAN+rVV10 single point, 65 runs: from 43 s (28 atoms, 32 k-points) to 7.1 min (56 atoms, 16 k-points) on 4 vCPUs, summing to 3.1 h.", "r²SCAN+rVV10 single point, 38 runs: from 22 s (28 atoms, 32 k-points) to 1.8 min (56 atoms, 16 k-points) on 16 vCPUs, summing to 37 min.", "r²SCAN+rVV10 single point, 6 runs: from 3 s (28 atoms, 32 k-points) to 5 s (56 atoms, 16 k-points) on one H100 GPU, summing to 24 s.", "r²SCAN+rVV10 single point, 6 runs (56 atoms, 16 k-points): 2.0 to 7.3 min each on 4 vCPUs, summing to 23 min.", "r²SCAN DFPT permittivity and Born charges with their ground state (28 atoms, 24 k-points, further k-points of its own for the field's response): 1.7 min on 16 vCPUs (AMD EPYC).", "phonopy, phonon spectrum and thermal properties from given force constants (28 atoms): 5 s on 4 vCPUs (AMD EPYC).", "phonopy, phonon density of states from given force constants (28 atoms): 2 s on 4 vCPUs (AMD EPYC).", "phonopy, phonon dispersion from given force constants (28 atoms): 3 s on 4 vCPUs (AMD EPYC).", "Together these used 24 vCPU-hours and 24 s of an H100."]}}